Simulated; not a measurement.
{"formula": "Li4MnSn2Se7", "space_group": "Cc", "property": "band gap and magnetic moments under pressure", "method": {"name": "r²SCAN+rVV10, from cells of slightly less and more volume with the shape and atoms relaxed, at 0 K", "program": "dft", "known_error": "In our tests of r²SCAN on nine mostly stiff crystals without moments, the gap's dE/d ln V was on average 1.0 eV from the measured one and its dE/dP 7 meV per GPa, though a soft crystal's error per GPa can be many times that, and those tests say nothing of a magnet's slopes."}, "notes": ["The slopes leave out spin–orbit coupling, which can change them.", "The remaining notes are on the crystal's structure and ground state.", "Without a U, the gap in r²SCAN+rVV10 of a compound with moments on an open d shell can be several times too narrow.", "r²SCAN+rVV10 can choose the wrong magnetic order, or give one to a crystal that really has none."], "values": {"gap_slope_with_pressure_meV_per_GPa": 36.8, "gap_slope_with_log_volume_eV": -1.22, "least_direct_gap_slope_with_log_volume_eV": -1.22, "log_moment_slope_with_log_volume": 0.03, "hydrostatic_bulk_modulus_GPa": 33.1}, "structure": {"cell": {"a": 18.19, "b": 7.215, "c": 10.738, "beta": 93.21}, "sites": [["Li", "4a", 0, 0.1576, 0], ["Li", "4a", 0.0726, 0.3174, 0.3634], ["Li", "4a", 0.2132, 0.3273, 0.0775], ["Li", "4a", 0.3567, 0.3279, 0.7816], ["Mn", "4a", 0.2854, 0.1496, 0.4251], ["Sn", "4a", 0.1443, 0.1543, 0.7041], ["Sn", "4a", 0.4276, 0.1701, 0.1361], ["Se", "4a", 0.0384, 0.3391, 0.8015], ["Se", "4a", 0.1043, 0.1705, 0.1627], ["Se", "4a", 0.1825, 0.3374, 0.5169], ["Se", "4a", 0.2469, 0.1794, 0.8741], ["Se", "4a", 0.3225, 0.3326, 0.2362], ["Se", "4a", 0.3934, 0.1622, 0.5852], ["Se", "4a", 0.4621, 0.3345, 0.9446]], "relaxed_in": "r²SCAN+rVV10", "starting_structure": "a calculated one from the Materials Project"}, "ground_state": {"method": "r²SCAN+rVV10", "program": "dft", "energy_above_hull_meV_per_atom": 0, "band_gap_eV": 1.84, "band_gap_with_spin_orbit_eV": 1.77, "magnetic_order": "antiferromagnetic"}, "notes_on_the_results": {"notes": ["With 2% less and more volume (steps of 0.02 in ln V), and the shape and atoms relaxed, in the same magnetic order, the pressure changes by +0.69 and −0.63 GPa, which is a bulk modulus of 33.1 GPa. Each 1% of volume changes a by 0.25%, b by 0.43% and c by 0.33%, and the angles too.", "The r²SCAN+rVV10 gap changes by +24 meV when squeezed and by −24 meV when stretched, so dE/d ln V is −1.22 eV and dE/dP is 36.8 meV per GPa.", "The gap stays direct, so the least direct gap has nearly the same slope.", "The integral of the spin density's size, which is 0.36 μB per atom, changes by −0.06% when squeezed and by +0.06% when stretched, so d ln m/d ln V is 0.03."]}, "run_times": {"this_property": ["r²SCAN+rVV10 relaxation in a fixed cell, 7 runs (28 atoms, 60 k-points, spin-polarised): from 78 s (1 step) to 5.4 min (6 steps) on 16 vCPUs (AMD EPYC), summing to 22 min.", "r²SCAN+rVV10 single point with band energies, 3 runs (28 atoms, 60 k-points, bands at 40 k-points, spin-polarised): 94 s to 2.0 min each on 16 vCPUs (AMD EPYC), summing to 5.5 min.", "Together these used 7.4 vCPU-hours."]}}